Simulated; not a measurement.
{"formula": "SrPdAuGa2", "space_group": "I-4m2", "property": "orbital make-up of the electronic states", "method": {"name": "r²SCAN, with Löwdin's projections of the states", "program": "our DFT code", "known_error": "In our tests on 61 crystals, our DFT code and VASP agreed within 0.05 eV on a centre and 1 point on a share nine times in ten, but another choice of orbitals often changes a share by 10 to 60% of itself, and typically moves a centre by 0.1 eV, or by 0.3 for an early metal's d and 0.7 for a metal's p."}, "notes": ["Our DFT code projects the states on free atoms' orbitals, made orthogonal by Löwdin's method, and our own script averages over energy, so counts and shares are approximate.", "A shell's centre is the mean energy of the middle 80% of its filled states, over all its element's atoms, and its marks are the means around their 10% and 90% points. Its count includes its share of the bonds, so a formally empty shell has one too.", "Energies are from the Fermi level, and states are counted down to −12 eV, or −17 for Ga 4s and Ga 4p. A shell may have gaps between its marks, so its centre is a mean and needn't be a level. Weight in a distant band can pull a mark far out, and the centre too.", "Densities of states are of both spins, and are converged to about 5%, except beside narrow peaks and in dips. Those at the Fermi level are averaged over about 0.1 eV, so beside a steep edge they take in its tail.", "The rest of the states lies in shells that aren't named, such as most elements' outer s, or in no orbital, as between the atoms. Most metals' empty p shells aren't projected on, so their neighbours' counts and shares take in part of that weight.", "The empty d shell of Sr is projected on for the shares, and not for the counts.", "The d shell of Sr is wide enough to take in part of the neighbours' states, so its weight at the Fermi level can be too high.", "These states are calculated without spin–orbit coupling, which would split Au 5d."], "values": {"filled_shells": {"Pd 4d": {"electrons_per_atom": 9.4, "centre_eV": -3.09, "lower_mark_eV": -4.3, "upper_mark_eV": -1.9}, "Au 5d": {"electrons_per_atom": 9.6, "centre_eV": -5.11, "lower_mark_eV": -6.1, "upper_mark_eV": -3.7}, "Ga 4s": {"electrons_per_atom": 1.3, "centre_eV": -6.54, "lower_mark_eV": -8.6, "upper_mark_eV": -1.4}, "Ga 4p": {"electrons_per_atom": 2.4, "centre_eV": -2.85, "lower_mark_eV": -6.3, "upper_mark_eV": -0.4}}, "states_at_the_fermi_level_per_eV_per_atom": 0.4, "mean_states_per_eV_per_atom_in_ranges_from_the_fermi_level": {"−1.5 to 0 eV": 0.43, "−0.3 to 0 eV": 0.42, "0 to 0.3 eV": 0.43, "0 to 1.5 eV": 0.41}, "shares_at_the_fermi_level_percent": {"Ga 4p": 48, "Sr 4d": 18, "Pd 4d": 11, "Ga 4s": 7, "Au 5d": 5, "the rest": 10}, "states_at_the_fermi_level_per_eV_per_atom_of_its_element": {"Sr 4d": 0.36, "Pd 4d": 0.23, "Au 5d": 0.11, "Ga 4s": 0.066, "Ga 4p": 0.48}}, "structure": {"cell": {"a": 4.559, "c": 10.028}, "sites": [["Sr", "2a", 0, 0, 0], ["Pd", "2c", 0, 0.5, 0.25], ["Au", "2d", 0, 0.5, 0.75], ["Ga", "4e", 0, 0, 0.3685]], "relaxed_in": "r²SCAN", "starting_structure": "a calculated one from the Alexandria database"}, "ground_state": {"method": "r²SCAN", "program": "our DFT code", "energy_above_hull_meV_per_atom": 41, "magnetic_order": "none"}, "notes_on_the_results": {"notes": ["Within 1.5 eV of the Fermi level the density of states, per eV and atom and averaged over about 0.1 eV, is highest (0.63) at −0.85 eV. It stays above half of that from −1.33 to +1.38 eV. Within 1.5 eV of the Fermi level it is lowest (0.19) at the lower end of that range.", "The remaining notes are on the crystal's structure and ground state.", "The crystal lies 41 meV per atom above another structure of this formula, one from OQMD in space group P4/nmm."]}, "run_times": {"this_property": ["Our DFT code, r²SCAN single point with density of states, 2 runs (5 atoms, 9×9×9 k-mesh, 16×16×16 k-mesh for the density of states): 1.8 to 2.0 min each on 4 vCPUs (Intel Xeon).", "Of these, the runs added for the analysis of the shells (methods run: r²SCAN) used 7.0 vCPU-minutes.", "Of these, the runs added for the analysis of the Fermi level (methods run: r²SCAN) used 8.0 vCPU-minutes.", "A calculation may also rest on runs that weren't added for it."]}}